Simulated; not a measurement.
{"formula": "NaHgAlCl6", "space_group": "C2", "property": "electric field gradients and quadrupole couplings", "method": {"name": "r²SCAN+rVV10", "program": "dft", "known_error": "These runs use's own PAW data, which differ from the ground state's."}, "notes": ["The gradients are for atoms at rest. Vzz is the tensor's principal value of largest size. A coupling is the size of eQVzz/h, for the isotope's tabulated quadrupole moment Q (Stone, IAEA, INDC(NDS)-0833, 2021). A site's number counts its element's sites in the structure's order.", "Spin–orbit coupling is left out, which can move the gradients at and beside Hg. In our tests it moved some heavy elements' by next to nothing, and Bi's in Bi₂Se₃ by over half.", "We haven't compared a gradient at Hg with measurement, so the known error doesn't cover it.", "The remaining notes are on the crystal's structure and ground state.", "The gap of a halide in r²SCAN+rVV10 is typically 25 to 35% too narrow, by our tests."], "caution": "The crystal's structure or ground state is in some doubt; see the notes after the results.", "values": {"sites": {"Na": {"Vzz_1e21_V_per_m2": -0.66, "asymmetry": 0.78, "isotope": "23Na", "quadrupole_coupling_size_MHz": 1.67, "highest_NQR_line_MHz": 0.916}, "Hg": {"Vzz_1e21_V_per_m2": -60.1, "asymmetry": 0.0, "Vzz_axis": "towards a neighbouring Cl", "isotope": "201Hg", "quadrupole_coupling_size_MHz": 562, "highest_NQR_line_MHz": 281}, "Al": {"Vzz_1e21_V_per_m2": -2.05, "asymmetry": 0.53, "isotope": "27Al", "quadrupole_coupling_size_MHz": 7.28, "highest_NQR_line_MHz": 2.08}, "Cl1": {"Vzz_1e21_V_per_m2": 25.0, "asymmetry": 0.14, "isotope": "35Cl", "quadrupole_coupling_size_MHz": 49.4, "highest_NQR_line_MHz": 24.8}, "Cl2": {"Vzz_1e21_V_per_m2": 12.9, "asymmetry": 0.31, "isotope": "35Cl", "quadrupole_coupling_size_MHz": 25.5, "highest_NQR_line_MHz": 12.9}, "Cl3": {"Vzz_1e21_V_per_m2": 10.3, "asymmetry": 0.35, "isotope": "35Cl", "quadrupole_coupling_size_MHz": 20.3, "highest_NQR_line_MHz": 10.3}}}, "structure": {"cell": {"a": 6.491, "b": 13.791, "c": 5.843, "beta": 100.05}, "sites": [["Na", "2a", 0, 0, 0], ["Hg", "2b", 0, 0.34, 0.5], ["Al", "2a", 0, 0.5913, 0], ["Cl", "4c", 0.1816, 0.8351, 0.2578], ["Cl", "4c", 0.2243, 0.659, 0.824], ["Cl", "4c", 0.1937, 0.5023, 0.2597]], "relaxed_in": "r²SCAN+rVV10", "starting_structure": "a calculated one from the Alexandria database"}, "ground_state": {"method": "r²SCAN+rVV10", "program": "dft", "energy_above_hull_meV_per_atom": 60, "magnetic_order": "none"}, "notes_on_the_results": {"notes": ["The remaining notes are on the crystal's structure and ground state.", "The crystal's relaxation moved far from the starting structure."]}, "run_times": {"this_property": ["r²SCAN+rVV10 single point with electric field gradients (9 atoms, 160 k-points): 46 s on 4 vCPUs (Intel Xeon)."]}}